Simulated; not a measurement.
{"formula": "Sr4Nb2O9", "space_group": "Immm", "property": "refractive index and optical absorption", "method": {"name": "r²SCAN by independent particles, moved to HSE06's gap, without excitons, local fields, phonons or spin–orbit coupling", "program": "dft", "known_error": "In our tests on 54 crystals with direct gaps over 1.2 eV, it missed the refractive index measured below the gap by 3% on average, while Abbe numbers were about a quarter too high, and absorption near the edge was often only half the measured."}, "notes": ["The onsets share the error of HSE06's gap. In our tests on 35 oxides of early transition metals to which it gave over 4 eV, HSE06's gap was always wider than the measured one, mostly an edge of absorption, by 1.0 eV on average.", "The remaining notes are on the crystal's structure and ground state.", "In a wide-gap oxide of Ti, V, Nb, Ta, Mo or W, the gap in r²SCAN is typically 0 to 15% below the measured edge of absorption, by our tests."], "caution": "The crystal's structure or ground state is in some doubt; see the notes after the results.", "values": {"refractive_index_at_long_wavelengths": 1.98, "electronic_permittivity": 3.92, "refractive_index_at_589_nm": 2.03, "refractive_index_at_589_nm_by_polarisation": {"along a": 2.03, "along b": 2.02, "along c": 2.03}, "birefringence_at_long_wavelengths": 0.016, "birefringence_at_589_nm": 0.018, "abbe_number": 30, "onset_of_direct_absorption_at_1_per_μm_eV": 4.85, "onset_above_band_gap_eV": 0.5, "onset_of_direct_absorption_at_10_per_μm_eV": 5.09, "direct_absorption_at_589_nm_per_μm": 0, "efficiency_of_an_ideal_solar_cell_0.5_μm_thick_by_direct_absorption_percent": 0.0}, "structure": {"cell": {"a": 5.892, "b": 8.229, "c": 18.664}, "sites": [["Sr", "4g", 0, 0.2354, 0], ["Sr", "4i", 0, 0, 0.172], ["Sr", "8l", 0, 0.2301, 0.3578], ["Nb", "2b", 0, 0.5, 0.5], ["Nb", "2c", 0.5, 0.5, 0], ["Nb", "4j", 0.5, 0, 0.3375], ["O", "4h", 0, 0.2475, 0.5], ["O", "8l", 0, 0.2758, 0.136], ["O", "8m", 0.2304, 0, 0.4246], ["O", "8m", 0.2509, 0, 0.2746], ["O", "8m", 0.2717, 0, 0.0753]], "relaxed_in": "r²SCAN", "starting_structure": "a calculated one from the Materials Project"}, "ground_state": {"method": "r²SCAN", "program": "dft", "energy_above_hull_meV_per_atom": 67, "magnetic_order": "none"}, "notes_on_the_results": {"notes": ["Every transition is moved up by 1.00 eV, which makes the least direct gap 4.36 eV, as in HSE06. That is also its band gap.", "The transition across r²SCAN's least direct gap, at Γ, is forbidden or nearly so: its Kane energy 2|p|²/m is under 0.01 eV. The first transition at that point whose mean Kane energy is 1 eV or more lies 1.26 eV higher.", "Direct absorption that is under 1 per μm, but can still matter in a thick piece, begins at the least direct gap of 4.36 eV.", "Some polarisation reaches 1 per μm at 4.66 eV, and at 4.89 eV all of them do, a spread of 0.23 eV. By axis, it is first reached at 4.89 eV along a, 4.66 eV along b and 4.89 eV along c.", "Up to 11 eV, the mean ε₂, smoothed by 0.1 eV, has peaks of 5.7 at 6.8 eV and 4.9 at 9.1 eV.", "The remaining notes are on the crystal's structure and ground state.", "The crystal lies 67 meV per atom above another structure of this formula, one from the Materials Project in space group P6_3/m."]}, "run_times": {"this_property": ["HSE06 single point with band energies (30 atoms, 15 k-points, bands at 8 k-points): 39 s on 16 vCPUs (Intel Xeon).", "r²SCAN single point with independent-particle optics (30 atoms, 48 k-points, 275 bands, k·p interpolation between the k-points): 2.9 min on 4 vCPUs (Intel Xeon).", "r²SCAN single point with independent-particle optics (30 atoms, 48 k-points, 1 k-point for the optics, 109 empty bands): 59 s on 4 vCPUs (Intel Xeon).", "Together these used 26 vCPU-minutes."]}}